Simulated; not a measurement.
{"formula": "Ti4O7", "space_group": "C2/m", "property": "band gap", "method": {"name": "HSE06, without phonons or spin–orbit coupling", "program": "dft", "known_error": "In our tests on seven magnetic oxides of Ti or V, HSE06's gap was 0.9 to 2.2 eV wider than the measured one."}, "notes": ["HSE06's band edges were sought on its k-mesh, at points where the ground state's bands lie at or near their edges, and where its own levels pointed to a narrower gap. So a place that symmetry doesn't fix is usually taken from those bands, and is only rough.", "HSE06 can hold up moments and open a false gap in a compound that is really a metal, as many with one d electron or a mixed valence are.", "Coordinates of k are in the reciprocal axes of the conventional cell.", "The remaining notes are on the crystal's structure and ground state.", "r²SCAN+U can choose the wrong magnetic order, or give one to a crystal that really has none.", "A U can give moments to a compound with one d electron that really has none, as it does the metal SrVO₃, and VO₂, whose ions really pair."], "structure": {"cell": {"a": 6.264, "b": 8.854, "c": 5.105, "beta": 99.63}, "sites": [["Ti", "4g", 0, 0.313, 0], ["Ti", "4i", 0.2576, 0, 0.392], ["O", "2c", 0, 0, 0.5], ["O", "4i", 0.4313, 0, 0.7355], ["O", "8j", 0.2308, 0.1732, 0.1913]], "relaxed_in": "r²SCAN+U (U = 1.4 eV on Ti)", "starting_structure": "a calculated one from the Alexandria database"}, "values": {"band_gap_eV": 2.23, "gap_type": "indirect", "valence_top_at": "near k = (0.6, 0.04, −0.2)", "conduction_bottom_at": "zone-boundary point k = (0, 0, 0.5)", "least_direct_gap_eV": 2.34, "least_direct_gap_at": "near k = (0.48, 0, −0.13)", "sizes_of_the_largest_moments_within_atomic_spheres_μB": {"Ti": 0.71}}, "measured": ["Measured on Ti4O7 (phase not stated): optical gap 0.25 eV (low-temperature phase, absorption onset near 5 um, optical absorption onset)."], "ground_state": {"method": "r²SCAN+U", "program": "dft", "energy_above_hull_meV_per_atom": 43, "band_gap_eV": 1.39, "magnetic_order": "antiferromagnetic"}, "notes_on_the_results": {"notes": ["The remaining notes are on the crystal's structure and ground state.", "Another structure of this formula, one from the Materials Project in space group P1, lies 39 meV per atom below the crystal."]}, "run_times": {"this_property": ["HSE06 single point with band energies (11 atoms, 48 k-points, bands at 7 k-points, spin-polarised): 31 s on 16 vCPUs (AMD EPYC)."]}}